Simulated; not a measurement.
{"formula": "TaSeS", "space_group": "P3m1", "property": "plasma frequency and Fermi velocity", "method": {"name": "r²SCAN+rVV10", "program": "The DFT code and BoltzTraP2 26.3.1", "known_error": "In our tests on 28 metals, its plasma frequencies missed the measured ones by 13% in the median and were mostly too high, most of all in the magnets Fe and FeSn, at 1.7 and 2.6 times the measured."}, "notes": ["BoltzTraP2 interpolated the bands from 348 irreducible k-points. The sums over the Fermi surface are at 300 K, without spin–orbit coupling. The plasma frequency is Drude's, unscreened. All electrons are taken to have one mean free path λ, which isn't calculated. Correlations that make electrons heavier are left out."], "structure": {"cell": {"a": 3.425, "c": 6.127}, "sites": [["Ta", "1a", 0, 0, 0], ["Se", "1b", "1/3", "2/3", 0.2732], ["S", "1c", "2/3", "1/3", 0.7586]], "relaxed_in": "r²SCAN+rVV10", "starting_structure": "a calculated one from the Materials Project"}, "values": {"plasma_frequency_eV": 4.54, "rms_fermi_velocity_1e5_m_per_s": 5.58, "resistivity_times_mean_free_path_1e-16_ohm_m2": 14.1, "lowest_plasma_frequency_eV": 1.95, "highest_plasma_frequency_eV": 5.39, "resistivity_times_mean_free_path_along_best_axis_1e-16_ohm_m2": 10.1, "resistivity_times_mean_free_path_along_worst_axis_1e-16_ohm_m2": 64.6}, "ground_state": {"method": "r²SCAN+rVV10", "program": "dft", "energy_above_hull_meV_per_atom": 33, "magnetic_order": "none"}, "notes_on_the_results": {"notes": ["The plasma frequency is 5.39 eV in the ab plane and 1.95 along c, with a root mean square of 4.54. On their own k-mesh, these sums have 0.53 states per eV and atom at the Fermi level.", "The resistivity times λ is 10.1 × 10⁻¹⁶ Ω m² in the ab plane and 64.6 along c, with a harmonic mean of 14.1.", "The remaining notes are on the crystal's structure and ground state.", "Another structure of this formula, one from our own calculations in space group Pmma, lies 31 meV per atom below the crystal."]}, "run_times": {"this_property": ["r²SCAN+rVV10 single point with band energies, 3 runs (3 atoms, 972 k-points): from 13 s (bands at 161 k-points) to 21 s (bands at 320 k-points) on 4 vCPUs (Intel Xeon), summing to 53 s.", "BoltzTraP2, band interpolation and Boltzmann transport, 2 runs (3 atoms, 5 bands): 10 s (161 irreducible k-points) and 10 s (348 irreducible k-points) on 4 vCPUs (Intel Xeon).", "Together these used 4.9 vCPU-minutes."]}}